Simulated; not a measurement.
{"formula": "Cs4B9Se9", "space_group": "P-1", "property": "refractive index and optical absorption", "method": {"name": "r²SCAN+rVV10 by independent particles, moved to HSE06's gap, without excitons, local fields, phonons or spin–orbit coupling", "program": "dft", "known_error": "In our tests on 54 crystals with direct gaps over 1.2 eV, it missed the refractive index measured below the gap by 3% on average, while Abbe numbers were about a quarter too high, and absorption near the edge was often only half the measured."}, "notes": ["The onsets share the error of HSE06's gap. In our tests on 150 semiconductors to which it gave 1 to 4 eV, HSE06 missed the measured gap by 0.3 eV on average, and was up to about 1 eV too narrow in ionic ones.", "The remaining notes are on the crystal's structure and ground state.", "The gap in r²SCAN+rVV10 is typically 20 to 30% too narrow, by our tests."], "values": {"refractive_index_at_long_wavelengths": 2.06, "electronic_permittivity": 4.24, "refractive_index_at_589_nm": 2.14, "refractive_index_at_589_nm_by_polarisation": {"at 22° from b": 2.13, "at 46° from a": 2.14, "at 44° from a": 2.15}, "birefringence_at_long_wavelengths": 0.015, "birefringence_at_589_nm": 0.016, "abbe_number": 17, "onset_of_direct_absorption_at_1_per_μm_eV": 3.49, "onset_above_band_gap_eV": 0.16, "onset_of_direct_absorption_at_10_per_μm_eV": 3.96, "direct_absorption_at_589_nm_per_μm": 0, "efficiency_of_an_ideal_solar_cell_0.5_μm_thick_by_direct_absorption_percent": 1.3}, "structure": {"cell": {"a": 10.652, "b": 10.712, "c": 11.031, "alpha": 103.53, "beta": 91.33, "gamma": 109.39}, "sites": [["Cs", "2i", 0.0048, 0.1423, 0.3741], ["Cs", "2i", 0.3686, 0.1123, 0.134], ["Cs", "2i", 0.3741, 0.7458, 0.5263], ["Cs", "2i", 0.3821, 0.3289, 0.7426], ["B", "2i", 0.025, 0.3822, 0.8787], ["B", "2i", 0.0311, 0.658, 0.9803], ["B", "2i", 0.0374, 0.4902, 0.1449], ["B", "2i", 0.1311, 0.5591, 0.9186], ["B", "2i", 0.1354, 0.4539, 0.022], ["B", "2i", 0.1374, 0.6233, 0.0832], ["B", "2i", 0.181, 0.857, 0.3066], ["B", "2i", 0.2367, 0.8307, 0.8552], ["B", "2i", 0.253, 0.423, 0.2589], ["Se", "2i", 0.0175, 0.2289, 0.7297], ["Se", "2i", 0.0823, 0.8419, 0.9464], ["Se", "2i", 0.0974, 0.4744, 0.311], ["Se", "2i", 0.2637, 0.0131, 0.4434], ["Se", "2i", 0.2775, 0.6578, 0.8283], ["Se", "2i", 0.2896, 0.4067, 0.0801], ["Se", "2i", 0.2895, 0.7749, 0.1938], ["Se", "2i", 0.3424, 0.9815, 0.796], ["Se", "2i", 0.3662, 0.3969, 0.3789]], "relaxed_in": "r²SCAN+rVV10", "starting_structure": "a measured one from the Crystallography Open Database"}, "ground_state": {"method": "r²SCAN+rVV10", "program": "dft", "energy_above_hull_meV_per_atom": 0, "magnetic_order": "none"}, "notes_on_the_results": {"notes": ["Every transition is moved up by 0.58 eV, which makes the least direct gap 3.43 eV, as in HSE06. The band gap in HSE06 is 3.32 eV, and without phonons nothing is absorbed between the two.", "The transition across r²SCAN+rVV10's least direct gap, at Γ, is forbidden or nearly so: its Kane energy 2|p|²/m is under 0.01 eV. The first transition at that point whose mean Kane energy is 1 eV or more lies 0.72 eV higher.", "Some polarisation reaches 1 per μm at 3.44 eV, and at 3.61 eV all of them do, a spread of 0.18 eV. The first polarisation lies at 20° from c and the last at 18° from a, 84° apart.", "Up to 10 eV, the mean ε₂, smoothed by 0.1 eV, has peaks of 3.9 at 4.7 eV, 6.4 at 7.0 eV and 6.0 at 7.9 eV."]}, "run_times": {"this_property": ["HSE06 single point with band energies (44 atoms, 8 k-points, bands at 5 k-points): 69 s on 32 vCPUs (AMD EPYC).", "r²SCAN+rVV10 single point with independent-particle optics (44 atoms, 18 k-points, 413 bands, k·p interpolation between the k-points): 96 s on 16 vCPUs (AMD EPYC).", "r²SCAN+rVV10 single point with independent-particle optics (44 atoms, 18 k-points, 1 k-point for the optics, 89 empty bands): 72 s on 16 vCPUs (AMD EPYC).", "Together these used 82 vCPU-minutes."]}}